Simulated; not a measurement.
{"formula": "Gd2Mo2O7", "space_group": "I4_1/a", "property": "shifts of the vibrations at Γ with pressure", "method": {"name": "harmonic modes at Γ, from force constants by displacements in r²SCAN+U, in cells with 2% less and more volume, with the shape and atoms relaxed, in the same magnetic order", "program": "The DFT code, with our own scripts for the modes and their slopes", "known_error": "We haven't tested a magnet's slopes against measurement, but in 14 insulators without moments, half of 62 measured slopes, all under 10 cm⁻¹ per GPa, were met within 0.4."}, "notes": ["A Grüneisen parameter is −d ln ν/d ln V, and a slope is that times the frequency over the bulk modulus, both at zero pressure and 0 K.", "Under 50 cm⁻¹ neither a Grüneisen parameter nor a slope counts as a value, since a small error in the forces can change them much.", "In our tests, two codes' Grüneisen parameters differed by up to 0.15 for lines above 170 cm⁻¹, and mostly by up to 0.4 for those from 90 to 150, and none under 90 was compared. For a line near 90 cm⁻¹ that pressure softens fast, they were −5.9 and −4.4.", "Polar modes are taken at their transverse frequencies.", "The remaining notes are on the crystal's structure and ground state.", "The gap in r²SCAN+U may be too narrow, but a U on Mo or W can also open a gap in a crystal that is really a metal.", "r²SCAN+U can choose the wrong magnetic order, or give one to a crystal that really has none.", "With a U, an order of the d orbitals can distort a crystal far more than it really does."], "values": {"highest_mode_slope_cm-1_per_GPa": 4.3, "highest_mode_gruneisen_parameter": 1.14, "least_gruneisen_parameter_of_modes_from_50_cm-1": 0.55, "modes": [{"frequency_cm-1": 49, "symmetry": "Eu", "allowed_in": "infrared", "gruneisen_parameter": null, "slope_cm-1_per_GPa": null, "kinetic_energy_and_motion": "Gd 96%"}, {"frequency_cm-1": 53, "symmetry": "Bu", "allowed_in": "neither Raman nor infrared", "gruneisen_parameter": 10.5, "slope_cm-1_per_GPa": 2.9, "kinetic_energy_and_motion": "Gd 99%"}, {"frequency_cm-1": 79, "symmetry": "Au", "allowed_in": "infrared", "gruneisen_parameter": 5.9, "slope_cm-1_per_GPa": 2.4, "kinetic_energy_and_motion": "Gd 85%"}, {"frequency_cm-1": 83, "symmetry": "Bu", "allowed_in": "neither Raman nor infrared", "gruneisen_parameter": 3.6, "slope_cm-1_per_GPa": 1.5, "kinetic_energy_and_motion": "Gd 87%"}, {"frequency_cm-1": 103, "symmetry": "Eu", "allowed_in": "infrared", "gruneisen_parameter": 4.3, "slope_cm-1_per_GPa": 2.3, "kinetic_energy_and_motion": "Gd 51%, Mo 35%"}, {"frequency_cm-1": 105, "symmetry": "Au", "allowed_in": "infrared", "gruneisen_parameter": 3.6, "slope_cm-1_per_GPa": 1.9, "kinetic_energy_and_motion": "Gd 49%, Mo 38%"}, {"frequency_cm-1": 131, "symmetry": "Eu", "allowed_in": "infrared", "gruneisen_parameter": 1.2, "slope_cm-1_per_GPa": 0.8, "kinetic_energy_and_motion": "Gd 72%, Mo 21%"}, {"frequency_cm-1": 132, "symmetry": "Au", "allowed_in": "infrared", "gruneisen_parameter": 0.8, "slope_cm-1_per_GPa": 0.5, "kinetic_energy_and_motion": "Gd 87%"}, {"frequency_cm-1": 155, "symmetry": "Eu", "allowed_in": "infrared", "gruneisen_parameter": 1.6, "slope_cm-1_per_GPa": 1.2, "kinetic_energy_and_motion": "Mo 75%"}, {"frequency_cm-1": 160, "symmetry": "Bu", "allowed_in": "neither Raman nor infrared", "gruneisen_parameter": 1.3, "slope_cm-1_per_GPa": 1.1, "kinetic_energy_and_motion": "Mo 76%, O 24%"}, {"frequency_cm-1": 180, "symmetry": "Au", "allowed_in": "infrared", "gruneisen_parameter": 1.12, "slope_cm-1_per_GPa": 1.0, "kinetic_energy_and_motion": "O 51%, Mo 44%"}, {"frequency_cm-1": 210, "symmetry": "Bu", "allowed_in": "neither Raman nor infrared", "gruneisen_parameter": 1.2, "slope_cm-1_per_GPa": 1.3, "kinetic_energy_and_motion": "Mo 55%, O 35%"}, {"frequency_cm-1": 217, "symmetry": "Eg", "allowed_in": "Raman", "gruneisen_parameter": 1.88, "slope_cm-1_per_GPa": 2.1, "kinetic_energy_and_motion": "O 100%"}, {"frequency_cm-1": 229, "symmetry": "Eu", "allowed_in": "infrared", "gruneisen_parameter": 1.51, "slope_cm-1_per_GPa": 1.8, "kinetic_energy_and_motion": "Mo 55%, O 43%"}, {"frequency_cm-1": 233, "symmetry": "Bu", "allowed_in": "neither Raman nor infrared", "gruneisen_parameter": 2.07, "slope_cm-1_per_GPa": 2.5, "kinetic_energy_and_motion": "Gd 78%"}, {"frequency_cm-1": 242, "symmetry": "Au", "allowed_in": "infrared", "gruneisen_parameter": 1.06, "slope_cm-1_per_GPa": 1.3, "kinetic_energy_and_motion": "Mo 65%, O 26%"}, {"frequency_cm-1": 248, "symmetry": "Ag", "allowed_in": "Raman", "gruneisen_parameter": 1.74, "slope_cm-1_per_GPa": 2.2, "kinetic_energy_and_motion": "O 100%"}, {"frequency_cm-1": 267, "symmetry": "Eu", "allowed_in": "infrared", "gruneisen_parameter": 0.82, "slope_cm-1_per_GPa": 1.1, "kinetic_energy_and_motion": "O 84%"}, {"frequency_cm-1": 281, "symmetry": "Au", "allowed_in": "infrared", "gruneisen_parameter": 0.92, "slope_cm-1_per_GPa": 1.3, "kinetic_energy_and_motion": "O 89%"}, {"frequency_cm-1": 293, "symmetry": "Bg", "allowed_in": "Raman", "gruneisen_parameter": 2.01, "slope_cm-1_per_GPa": 3.0, "kinetic_energy_and_motion": "O 100%"}, {"frequency_cm-1": 299, "symmetry": "Bu", "allowed_in": "neither Raman nor infrared", "gruneisen_parameter": 1.32, "slope_cm-1_per_GPa": 2.0, "kinetic_energy_and_motion": "Mo 81%"}, {"frequency_cm-1": 307, "symmetry": "Eu", "allowed_in": "infrared", "gruneisen_parameter": 1.33, "slope_cm-1_per_GPa": 2.1, "kinetic_energy_and_motion": "O 72%, Mo 24%"}, {"frequency_cm-1": 316, "symmetry": "Ag", "allowed_in": "Raman", "gruneisen_parameter": 1.95, "slope_cm-1_per_GPa": 3.2, "kinetic_energy_and_motion": "O 100%"}, {"frequency_cm-1": 318, "symmetry": "Eg", "allowed_in": "Raman", "gruneisen_parameter": 1.58, "slope_cm-1_per_GPa": 2.6, "kinetic_energy_and_motion": "O 100%"}, {"frequency_cm-1": 328, "symmetry": "Bu", "allowed_in": "neither Raman nor infrared", "gruneisen_parameter": 1.23, "slope_cm-1_per_GPa": 2.1, "kinetic_energy_and_motion": "O 82%"}, {"frequency_cm-1": 355, "symmetry": "Au", "allowed_in": "infrared", "gruneisen_parameter": 1.78, "slope_cm-1_per_GPa": 3.2, "kinetic_energy_and_motion": "O 57%, Mo 35%"}, {"frequency_cm-1": 358, "symmetry": "Bg", "allowed_in": "Raman", "gruneisen_parameter": 1.54, "slope_cm-1_per_GPa": 2.9, "kinetic_energy_and_motion": "O 100%"}, {"frequency_cm-1": 372, "symmetry": "Eu", "allowed_in": "infrared", "gruneisen_parameter": 1.82, "slope_cm-1_per_GPa": 3.5, "kinetic_energy_and_motion": "O 81%"}, {"frequency_cm-1": 389, "symmetry": "Bu", "allowed_in": "neither Raman nor infrared", "gruneisen_parameter": 0.55, "slope_cm-1_per_GPa": 1.1, "kinetic_energy_and_motion": "O 82%"}, {"frequency_cm-1": 393, "symmetry": "Bg", "allowed_in": "Raman", "gruneisen_parameter": 1.4, "slope_cm-1_per_GPa": 2.9, "kinetic_energy_and_motion": "O 100%"}, {"frequency_cm-1": 400, "symmetry": "Eg", "allowed_in": "Raman", "gruneisen_parameter": 1.33, "slope_cm-1_per_GPa": 2.7, "kinetic_energy_and_motion": "O 100%"}, {"frequency_cm-1": 416, "symmetry": "Au", "allowed_in": "infrared", "gruneisen_parameter": 1.57, "slope_cm-1_per_GPa": 3.4, "kinetic_energy_and_motion": "O 80%, Mo 17%"}, {"frequency_cm-1": 433, "symmetry": "Eu", "allowed_in": "infrared", "gruneisen_parameter": 1.68, "slope_cm-1_per_GPa": 3.7, "kinetic_energy_and_motion": "O 81%, Mo 19%; stretches Mo–O"}, {"frequency_cm-1": 433, "symmetry": "Bu", "allowed_in": "neither Raman nor infrared", "gruneisen_parameter": 1.25, "slope_cm-1_per_GPa": 2.8, "kinetic_energy_and_motion": "O 61%, Mo 37%; stretches Mo–O"}, {"frequency_cm-1": 453, "symmetry": "Au", "allowed_in": "infrared", "gruneisen_parameter": 1.34, "slope_cm-1_per_GPa": 3.1, "kinetic_energy_and_motion": "O 63%, Mo 36%; stretches Mo–O"}, {"frequency_cm-1": 498, "symmetry": "Ag", "allowed_in": "Raman", "gruneisen_parameter": 1.2, "slope_cm-1_per_GPa": 3.1, "kinetic_energy_and_motion": "O 100%"}, {"frequency_cm-1": 519, "symmetry": "Eu", "allowed_in": "infrared", "gruneisen_parameter": 1.54, "slope_cm-1_per_GPa": 4.1, "kinetic_energy_and_motion": "O 91%; stretches Mo–O"}, {"frequency_cm-1": 529, "symmetry": "Au", "allowed_in": "infrared", "gruneisen_parameter": 1.49, "slope_cm-1_per_GPa": 4.1, "kinetic_energy_and_motion": "O 90%; stretches Mo–O"}, {"frequency_cm-1": 537, "symmetry": "Eg", "allowed_in": "Raman", "gruneisen_parameter": 1.32, "slope_cm-1_per_GPa": 3.6, "kinetic_energy_and_motion": "O 100%"}, {"frequency_cm-1": 538, "symmetry": "Bg", "allowed_in": "Raman", "gruneisen_parameter": 1.24, "slope_cm-1_per_GPa": 3.4, "kinetic_energy_and_motion": "O 100%"}, {"frequency_cm-1": 561, "symmetry": "Eg", "allowed_in": "Raman", "gruneisen_parameter": 1.52, "slope_cm-1_per_GPa": 4.4, "kinetic_energy_and_motion": "O 100%; stretches Mo–O"}, {"frequency_cm-1": 588, "symmetry": "Bu", "allowed_in": "neither Raman nor infrared", "gruneisen_parameter": 1.73, "slope_cm-1_per_GPa": 5.2, "kinetic_energy_and_motion": "O 97%; stretches Mo–O"}, {"frequency_cm-1": 591, "symmetry": "Eu", "allowed_in": "infrared", "gruneisen_parameter": 1.68, "slope_cm-1_per_GPa": 5.1, "kinetic_energy_and_motion": "O 97%; stretches Mo–O"}, {"frequency_cm-1": 598, "symmetry": "Ag", "allowed_in": "Raman", "gruneisen_parameter": 1.41, "slope_cm-1_per_GPa": 4.4, "kinetic_energy_and_motion": "O 100%; stretches Mo–O"}, {"frequency_cm-1": 722, "symmetry": "Bg", "allowed_in": "Raman", "gruneisen_parameter": 1.18, "slope_cm-1_per_GPa": 4.4, "kinetic_energy_and_motion": "O 100%; stretches Mo–O"}, {"frequency_cm-1": 725, "symmetry": "Eg", "allowed_in": "Raman", "gruneisen_parameter": 1.14, "slope_cm-1_per_GPa": 4.3, "kinetic_energy_and_motion": "O 100%; stretches Mo–O"}], "bulk_modulus_GPa": 194, "percent_change_of_axes_for_1_percent_of_volume": {"a": 0.33, "c": 0.34}}, "measured": ["Measured on Gd2Mo2O7 (Fd-3m): bulk modulus 151.8 GPa (powder, 295 K, synchrotron XRD in a diamond anvil cell)."], "structure": {"origin_choice": 2, "cell": {"a": 7.346, "c": 10.361}, "sites": [["Gd", "8c", 0, 0, 0], ["Mo", "8d", 0, 0, 0.5], ["O", "4a", 0, 0.25, 0.125], ["O", "8e", 0, 0.25, 0.4153], ["O", "16f", 0.2086, 0.0366, 0.6328]], "relaxed_in": "r²SCAN+U (U = 2.7 eV on Mo)", "starting_structure": "a calculated one from the Materials Project"}, "ground_state": {"method": "r²SCAN+U", "program": "dft", "energy_above_hull_meV_per_atom": 0, "magnetic_order": "ferromagnetic"}, "notes_on_the_results": {"notes": ["A separate calculation of its harmonic spectrum, by frozen waves, found no imaginary mode at its own wavevectors.", "The remaining notes are on the crystal's structure and ground state.", "The crystal's relaxation began in space group Fd-3m with 22 atoms in the primitive cell, and didn't keep that symmetry."]}, "run_times": {"this_property": ["r²SCAN+U relaxation in a fixed cell, 5 runs (22 atoms, 5×5×5 k-mesh, spin-polarised): from 20 s (2 steps) to 47 s (6 steps) on 16 vCPUs (AMD EPYC), summing to 2.6 min.", "r²SCAN+U finite-difference Γ-point phonons with their ground state, 4 runs (22 atoms, spin-polarised): from 15 min (75 k-points) to 52 min (300 k-points) on 16 vCPUs (AMD EPYC), summing to 2.7 h.", "Together these used 43 vCPU-hours."]}}